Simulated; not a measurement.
{"formula": "Rb2Sr2NpO6", "space_group": "C2/m", "property": "effective masses", "method": {"name": "r²SCAN without spin–orbit coupling or phonons, as the bare bands' conductivity masses, averaged over each edge's carriers at 300 K", "program": "The DFT code and BoltzTraP2 26.3.1"}, "notes": ["A carrier's mass is the harmonic mean over directions.", "The distance to the next band is the least at one k-point, among the states within 0.1 eV of the edge.", "A density-of-states mass is that of one band with both spins which would hold as many carriers.", "The moments are held in their order, which a real crystal may have lost at 300 K. Another order, even of nearly the same energy, can halve or double a heavy mass.", "Values are capped at 50 mₑ. A heavier mass is only rough, and the interpolation's noise can make it far too light.", "In reality an actinide's 5f bands are much changed by spin–orbit coupling and by correlation, which are left out, so the figures for any edge that is made of them are only a rough guide.", "Coordinates of k are in the reciprocal axes of the conventional cell.", "The remaining notes are on the crystal's structure and ground state.", "A partly filled 5f shell has several states in r²SCAN, and a calculation can end in one that is up to 0.1 eV per atom above the lowest, with another gap and another ranking of the magnetic orders.", "The ground state's moments on neptunium are the spins alone, without the orbital moments that spin–orbit coupling brings. The real moments on neptunium, and their order, may be quite different, or they may vanish.", "r²SCAN puts the filled 5f levels of neptunium too high and the empty ones too low, so the real gap may be much wider than r²SCAN's, as it was by 1.5 to 2 eV in our tests of three dioxides.", "With spin–orbit coupling a gap in r²SCAN is usually too narrow, so it needn't be nearer the real one than the gap without.", "r²SCAN can choose the wrong magnetic order, or give one to a crystal that really has none."], "caution": "Some of these results are doubtful; see the notes after them.", "values": {"electron_mass_mₑ": 26, "electron_masses_by_direction_mₑ": {"along a": 17, "along b": 30, "normal to the ab plane": 45}, "electron_density_of_states_mass_mₑ": 11, "effective_density_of_conduction_states_at_300_K_per_cm3": 9.4e+20, "conduction_bottom_at": "Γ", "distance_to_the_next_conduction_band_of_its_spin_eV": 0.0, "distance_to_the_conduction_bottom_of_the_other_spin_eV": 0.09, "hole_mass_mₑ": "over 50", "hole_masses_by_direction_mₑ": {"along a": "over 50", "along b": "over 50", "normal to the ab plane": "over 50"}, "hole_density_of_states_mass_mₑ": 30, "effective_density_of_valence_states_at_300_K_per_cm3": 4.2e+21, "valence_top_at": "zone-boundary point k = (0, 0, 0.5)", "distance_to_the_next_valence_band_of_its_spin_eV": 0.95, "distance_to_the_valence_top_of_the_other_spin_eV": 0.86}, "structure": {"cell": {"a": 6.321, "b": 10.644, "c": 6.867, "beta": 107.45}, "sites": [["Rb", "4g", 0, 0.1709, 0], ["Sr", "4h", 0, 0.337, 0.5], ["Np", "2c", 0, 0, 0.5], ["O", "4i", 0.2162, 0, 0.3245], ["O", "8j", 0.1939, 0.1447, 0.6698]], "relaxed_in": "r²SCAN", "starting_structure": "a calculated one from the Alexandria database"}, "ground_state": {"method": "r²SCAN", "program": "dft", "energy_above_hull_meV_per_atom": 13, "magnetic_order": "ferromagnetic", "kind_of_order_is_decided_in_this_method": false}, "notes_on_the_results": {"notes": ["The valence band comes within 0.02 eV of its top at Γ too.", "Holes, whose edge lies at the zone-boundary point k = (0, 0, 0.5): 5700 mₑ along a, 38000 along b and 66000 normal to the ab plane, with a harmonic mean of 14000. Their band comes within 0.02 eV of that edge at Γ, where the gap counts as direct. Their density-of-states mass, that of one band with both spins which would hold as many carriers as all their valleys do, is 30.3 mₑ. At the edge's own wavevector, the next band of its spin lies 1.03 eV lower. Among the states within 0.1 eV of the edge, that vertical distance falls to about 0.95 eV. The other spin's edge lies about 0.86 eV lower.", "The gap of these bands, 2.25 eV, is well under HSE06's, 4.34, so their edges may be other states than the real ones, or have other shapes.", "The remaining notes are on the crystal's structure and ground state.", "The magnetic order is undecided, since the lowest states are too close to rank with confidence."], "on_the_method": {"known_error": "We have no test on magnets or on bands as narrow as its electrons' and holes', whose masses depend strongly on the functional, and whose real carriers often hop as small polarons."}}, "run_times": {"this_property": ["r²SCAN single point with band energies, 5 runs (11 atoms, 192 k-points, spin-polarised): from 22 s (bands at 77 k-points) to 94 s (bands at 320 k-points) on 16 vCPUs, summing to 3.5 min.", "BoltzTraP2, band interpolation and Boltzmann transport (11 atoms, 9 bands, 150 irreducible k-points): 5 s on 4 vCPUs (AMD EPYC).", "Together these used 56 vCPU-minutes."]}}